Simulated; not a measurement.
{"formula": "ZnS", "space_group": "F-43m", "property": "a dopant's or impurity's charge states, levels and formation energy", "of": {"defect": "Ag on Zn's site"}, "series": ["Guests on Zn's site in ZnS (F-43m)", "Ag on Zn's site in different crystals"], "results": {"r²SCAN": {"method": {"name": "r²SCAN supercell at one k-point, searched from several starting structures in PBEsol, corrected for its size, and set against HSE06's band edges, with the energies of the states that are stable or nearly so from a larger supercell of 128 atoms", "program": "VASP 6.6.1 for the supercells and the alignment of the band edges, and our DFT code for the host's permittivities, gap in HSE06 and competing phases, with our own scripts for the search, the relaxations and the size correction", "known_error": "As it's run here, against 33 measured levels of 4d and 5d metals on a site (21 in Si or Ge), this method was 0.18 eV off on average, or 14% of the gap (35% at worst), and mostly too high, where guessing mid-gap is 26% off. Any that it didn't find in the gap (5) count as at its edge. That passed our mark. As it's run here, 23 levels of single acceptors were 0.20 eV from measured ones on average, or 48% of their mean depth, and mostly too deep. It gave no value for 1 more, which may be the harder ones. The tests of the method as it's run here weren't blind: the calculation, and our rules for which values count, were refined after results on those cases had been seen, though nothing was fitted to them. With earlier builds and no larger supercell, a blind test missed our pass mark on 15 acceptors, whose depths were 0.20 eV from measured ones on average (75% of the mean depth), and mostly too large. Localised holes have come out as much as 0.8 eV too deep, which for Zn in Ga₂O₃ was 108% of the measured depth. Formation energies were checked only for 8 interstitial 3d metals in Si, and were 0.43 eV (16%) from measured ones on average, and mostly too low.", "formation_energies": "They are VASP's, all raised by 0.01 eV, which is our DFT code's difference from it on single points at a charge of −1, each with its own elements. That is because VASP's PAW files here are lighter."}, "values": {"host_band_gap_in_HSE06_eV": 3.38, "stable_charges": [0, -1], "further_charges_may_be_stable": true, "transition_levels": [{"charges": "0/-1", "rests_on": "the carrier's orbital in the distorted cell without it, which avoids self-interaction", "above_valence_band_eV": 0.98, "below_conduction_band_eV": 2.39, "kind": "hole localised at the defect"}], "formation_energy_with_fermi_level_at_valence_band_top_eV": {"+1": 1.06, "0": 0.94, "-1": 1.93}, "formation_energy_with_fermi_level_in_mid_gap_eV": 0.24, "growth_for_these_energies": {"favours_the_defect": "most", "chemical_potentials_from_elements_at_0_K_eV": {"Ag": -0.17, "Zn": -1.93}, "in_equilibrium_with": ["solid AgS₂ (structure by analogy)", "solid Ag₂S from the Materials Project"]}, "unpaired_electrons": {"0": 1, "-1": 0}}, "bader_charges": {"method": "Bader's partition of r²SCAN's density in our DFT code, on VASP's structures and spins, in units of e. They are usually much smaller than formal charges.", "by_the_cell's_charge": {"−1": {"guest": 0.38, "atom_that_it_replaces": 0.97, "nearest_neighbours": [{"element": "S", "count": 4, "mean_charge": -0.95, "in_the_perfect_crystal": -0.97}]}}}, "second_code": {"method": "Our DFT code repeated the stable states in r²SCAN as single points on VASP's structures and spins, with its own PAW files and its own energies of the elements. It then searched each for a lower electronic state, with the spin free and the atoms held. The structures, the band edges, any change in a larger supercell and any hydrogen-like estimate are taken from the first calculation, so those aren't checked. For a localised carrier only the closed shell at its structure was repeated, since its energy is taken from that.", "levels_above_valence_band": {"(0/−1)": {"VASP_eV": 0.98, "dft_eV": 0.97, "difference_as_percent_of_the_gap": -0.5}}, "formation_energy_from_the_elements_in_mid_gap": {"VASP_eV": 1.99, "dft_eV": 2.0, "difference_as_percent": 0.5}, "search_by_charge": {"−1": "It found no state more than 0.05 eV lower."}}}, "HSE06": {"method": {"name": "HSE06 supercell at one k-point, with the atoms relaxed from where r²SCAN left them after a search in PBEsol, and corrected for its size, with r²SCAN's changes of energy in a larger supercell of 128 atoms", "program": "Our DFT code, after the semilocal runs in VASP 6.6.1, with our own scripts for the search, the relaxations and the size correction", "known_error": "As it's run here, against 33 measured levels of 4d and 5d metals on a site (21 in Si or Ge), this method was 0.12 eV off on average, or 10% of the gap (32% at worst), and mostly too high, where guessing mid-gap is 26% off. Any that it didn't find in the gap (6) count as at its edge. That passed our mark. As it's run here, 22 levels of single acceptors were 0.12 eV from measured ones on average, or 29% of their mean depth. It gave no value for 2 more, which may be the harder ones. The tests of the method as it's run here weren't blind: the calculation, and our rules for which values count, were refined after results on those cases had been seen, though nothing was fitted to them. It usually binds a localised hole less deeply than the study in r²SCAN does."}, "values": {"host_band_gap_eV": 3.38, "stable_charges": [1, 0, -1], "further_charges_may_be_stable": true, "transition_levels": [{"charges": "+1/0", "above_valence_band_eV": 0.09, "below_conduction_band_eV": 3.29}, {"charges": "0/-1", "above_valence_band_eV": 0.67, "below_conduction_band_eV": 2.71}], "capture_of_a_carrier": {"charge_before": 0, "captures": "electron", "zero_phonon_line_eV": 2.71, "relaxation_energy_eV": 0.25, "mean_phonon_energy_meV": 34, "huang_rhys_factor": 7.4, "classical_barrier_to_nonradiative_capture_eV": 5.98, "emission_peak_if_radiative_eV": 2.45, "emission_width_at_300_K_eV": 0.29}}}, "DD-RSH-CAM": {"method": {"name": "DD-RSH-CAM supercell at one k-point, with the atoms relaxed from where r²SCAN left them after a search in PBEsol, and corrected for its size, with r²SCAN's changes of energy in a larger supercell of 128 atoms", "program": "Our DFT code, after the semilocal runs in VASP 6.6.1, with our own scripts for the search, the relaxations and the size correction", "known_error": "As it's run here, against 31 measured levels of 4d and 5d metals on a site (21 in Si or Ge), this method was 0.17 eV off on average, or 13% of the gap (32% at worst), and mostly too high, where guessing mid-gap is 25% off. Any that it didn't find in the gap (6) count as at its edge. That passed our mark. It gave no value for 2 more. As it's run here, 20 levels of single acceptors were 0.53 eV from measured ones on average, or 122% of their mean depth, and mostly too deep. We count that as a miss. It gave no value for 4 more, which may be the harder ones. The tests of the method as it's run here weren't blind: the calculation, and our rules for which values count, were refined after results on those cases had been seen, though nothing was fitted to them. Localised holes have come out over 1 eV too deep, which for Li in MgO is over 150% of the measured depth."}, "values": {"host_band_gap_eV": 4.09, "stable_charges": [1, 0, -1], "further_charges_may_be_stable": true, "transition_levels": [{"charges": "+1/0", "above_valence_band_eV": 0.39, "below_conduction_band_eV": 3.71}, {"charges": "0/-1", "above_valence_band_eV": 0.97, "below_conduction_band_eV": 3.12}], "capture_of_a_carrier": {"charge_before": 0, "captures": "electron", "zero_phonon_line_eV": 3.12, "relaxation_energy_eV": 0.3, "mean_phonon_energy_meV": 33, "huang_rhys_factor": 9.0, "classical_barrier_to_nonradiative_capture_eV": 6.74, "emission_peak_if_radiative_eV": 2.82, "emission_width_at_300_K_eV": 0.31}}}}, "agreement": "The functionals r²SCAN, HSE06 and DD-RSH-CAM agree that this defect can turn negative (an acceptor level), but not on whether it can also turn positive (a donor level): in r²SCAN it is stable at a charge of 0 and −1; in HSE06 and DD-RSH-CAM at +1, 0 and −1. A level counts here however deep it is, and needn't dope the crystal. Further charges may be stable in each. Of the levels that can be compared, (0/−1) differs most: r²SCAN, HSE06 and DD-RSH-CAM put it 29%, 20% and 24% of the way up their gaps, and differ by 9% of the gap. These results aren't independent: the hybrids start from r²SCAN's structures and spins, or from each other's, and try no other charge, and r²SCAN takes HSE06's band edges.", "formation_energy_from_the_elements_in_mid_gap": {"about": "The guest comes from its element at 0 K, and any atom that it replaces returns to its own, so no compound limits their chemical potentials. The Fermi level is in the middle of HSE06's gap, and each method has its own lowest charge there. The elements have r²SCAN's structures and magnetic orders in each method, but for weak moments and moves worth under 0.05 eV, and any change that r²SCAN found in a larger supercell is added in each. Unless it's noted otherwise, the r²SCAN and rev-vdW-DF2 values are VASP's, shifted by our DFT code's difference from it on single points in r²SCAN. The HSE06 value comes from the same code and supercells as its levels, with no dispersion forces. The rev-vdW-DF2 value comes from single points in VASP on r²SCAN's structures and spins, at each charge within 0.5 eV of the lowest in r²SCAN. HSE06's and rev-vdW-DF2's formation energies haven't been checked against measurements.", "r²SCAN": {"program": "VASP, shifted towards our DFT code", "charge": -1, "energy_eV": 2.0}, "HSE06": {"program": "our DFT code", "charge": -1, "energy_eV": 2.03, "by_charge_with_fermi_level_at_valence_band_top_eV": {"+1": 2.96, "0": 3.05, "−1": 3.72}}, "rev-vdW-DF2": {"program": "VASP, shifted towards our DFT code", "charge": -1, "energy_eV": 1.91}, "agreement": {"on_the_sign": "they agree", "spread_eV": 0.12, "spread_as_percent_of_the_mean_size": 6}}, "explaining_quantities": {"about": "These are for the first supercell, and the charges that came out stable, except those whose energy is only an estimate. Each functional relaxes from the last one's structure, and stops once it's predicted to gain under 8 meV more (16 in r²SCAN, after its first step), so distances may be a few hundredths of an Å off its own minimum, or still the last one's. One k-point can split bonds that should be equal, by as much as 6% for a soft centre in a narrow gap, and so a splitting of that size doesn't show a real distortion. A guest's move off its site may be false too. Orbitals are Kohn–Sham ones at the supercell's one k-point, which misses the band edges, and count from that functional's own valence-band top with no correction for the cell's charge, so they aren't transition levels. The nearest atoms needn't all be bonded.", "host_band_edges_on_r²SCAN's_structure_with_the_mean_potentials_aligned": {"r²SCAN": {"valence_band_top_eV": 0.0, "conduction_band_bottom_eV": 2.7}, "HSE06": {"valence_band_top_eV": -0.45, "conduction_band_bottom_eV": 2.92}}, "host_static_permittivity_in_r²SCAN_principal_values": [8.5, 8.5, 8.5], "r²SCAN": {"moments_and_shares": "within VASP's atomic spheres", "nearest_atoms_of_the_replaced_atom_Å": {"S": [2.33, 2.33, 2.34, 2.34]}, "by_charge": {"0": {"nearest_atoms_Å": {"S": [2.44, 2.44, 2.47, 2.47]}, "guest_off_its_site_Å": 0.01, "largest_move_of_a_host_atom_Å": 0.15, "percent_of_the_trapped_carrier_on_the_guest": 36}, "-1": {"nearest_atoms_Å": {"S": [2.46, 2.47, 2.5, 2.51]}, "guest_off_its_site_Å": 0.07, "largest_move_of_a_host_atom_Å": 0.17, "the_cell's_moment_μB": 0, "highest_filled_orbital": {"eV": 0.53, "percent_on_the_guest": 31}, "lowest_empty_orbital": {"eV": 3.67, "percent_on_the_guest": 0}}}}, "HSE06": {"moments_and_shares": "Hirshfeld's and Voronoi's, in our DFT code", "nearest_atoms_of_the_replaced_atom_Å": {"S": [2.33, 2.33, 2.34, 2.34]}, "by_charge": {"+1": {"nearest_atoms_Å": {"S": [2.42, 2.43, 2.46, 2.46]}, "guest_off_its_site_Å": 0.04, "largest_move_of_a_host_atom_Å": 0.13, "the_cell's_moment_μB": 2, "moment_on_the_guest_μB": 0.34, "highest_filled_orbital": {"eV": -0.11, "percent_on_the_guest": 2}, "lowest_empty_orbital": {"eV": 0.43, "percent_on_the_guest": 20}}, "0": {"nearest_atoms_Å": {"S": [2.44, 2.44, 2.44, 2.44]}, "guest_off_its_site_Å": 0.02, "largest_move_of_a_host_atom_Å": 0.13, "the_cell's_moment_μB": 1, "moment_on_the_guest_μB": 0.22, "highest_filled_orbital": {"eV": 0.03, "percent_on_the_guest": 17}, "lowest_empty_orbital": {"eV": 0.78, "percent_on_the_guest": 22}}, "-1": {"nearest_atoms_Å": {"S": [2.44, 2.44, 2.48, 2.48]}, "guest_off_its_site_Å": 0.07, "largest_move_of_a_host_atom_Å": 0.16, "the_cell's_moment_μB": 0, "highest_filled_orbital": {"eV": 0.45, "percent_on_the_guest": 21}, "lowest_empty_orbital": {"eV": 4.39, "percent_on_the_guest": 1}}}}, "DD-RSH-CAM": {"moments_and_shares": "Hirshfeld's and Voronoi's, in our DFT code", "nearest_atoms_of_the_replaced_atom_Å": {"S": [2.33, 2.33, 2.34, 2.34]}, "by_charge": {"+1": {"nearest_atoms_Å": {"S": [2.42, 2.43, 2.47, 2.47]}, "guest_off_its_site_Å": 0.05, "largest_move_of_a_host_atom_Å": 0.14, "the_cell's_moment_μB": 2, "moment_on_the_guest_μB": 0.33, "highest_filled_orbital": {"eV": -0.14, "percent_on_the_guest": 1}, "lowest_empty_orbital": {"eV": 1.01, "percent_on_the_guest": 18}}, "0": {"nearest_atoms_Å": {"S": [2.44, 2.44, 2.46, 2.46]}, "guest_off_its_site_Å": 0.0, "largest_move_of_a_host_atom_Å": 0.13, "the_cell's_moment_μB": 1, "moment_on_the_guest_μB": 0.22, "highest_filled_orbital": {"eV": 0.08, "percent_on_the_guest": 14}, "lowest_empty_orbital": {"eV": 1.4, "percent_on_the_guest": 22}}, "-1": {"nearest_atoms_Å": {"S": [2.44, 2.44, 2.47, 2.47]}, "guest_off_its_site_Å": 0.07, "largest_move_of_a_host_atom_Å": 0.16, "the_cell's_moment_μB": 0, "highest_filled_orbital": {"eV": 0.46, "percent_on_the_guest": 17}, "lowest_empty_orbital": {"eV": 5.14, "percent_on_the_guest": 1}}}}}, "structure": {"host": {"relaxed_in": "r²SCAN", "relaxed_by": "our DFT code", "cell": {"a": 5.39}, "sites": [["Zn", "4a", 0, 0, 0], ["S", "4c", 0.25, 0.25, 0.25]], "starting_structure": "a measured one from the Crystallography Open Database"}, "defect_in_r²SCAN": {"supercell_vectors_Å": [[-8.085, 0.0, 8.085], [0.0, 8.085, 8.085], [-8.085, 8.085, 0.0]], "the_16_nearest_atoms_from_the_guest_by_charge_Å": {"0": [["S", 1.38, -1.46, -1.39], ["S", -1.38, -1.46, 1.39], ["S", -1.43, 1.41, -1.43], ["S", 1.43, 1.41, 1.43], ["Zn", 2.68, 0.01, -2.69], ["Zn", -2.69, 0.0, 2.69], ["Zn", 2.7, 2.71, 0.01], ["Zn", 2.7, 0.0, 2.71], ["Zn", -2.71, 2.71, -0.02], ["Zn", -0.01, 2.71, -2.71], ["Zn", 0.01, 2.71, 2.71], ["Zn", -2.71, 0.0, -2.71], ["Zn", 2.7, -2.72, 0.02], ["Zn", -2.71, -2.73, -0.02], ["Zn", 0.03, -2.73, 2.71], ["Zn", -0.03, -2.73, -2.71]], "-1": [["S", -1.44, 1.37, -1.44], ["S", 1.45, 1.37, 1.45], ["S", -1.41, -1.5, 1.43], ["S", 1.43, -1.5, -1.41], ["Zn", -0.01, 2.63, -2.69], ["Zn", -2.7, 2.63, -0.02], ["Zn", 2.7, 2.63, 0.02], ["Zn", 0.03, 2.63, 2.71], ["Zn", 2.7, -0.09, -2.69], ["Zn", -2.69, -0.09, 2.7], ["Zn", -2.7, -0.05, -2.69], ["Zn", 2.7, -0.06, 2.7], ["Zn", 0.02, -2.76, -2.69], ["Zn", -2.68, -2.76, 0.02], ["Zn", 2.69, -2.76, -0.01], ["Zn", -0.01, -2.76, 2.69]]}}}, "notes": {"on all the methods": ["Charges from +3 to −3 were calculated, in a supercell of 54 atoms whose images lie 11.4 Å apart. There, at one mean-value k-point, away from Γ, VASP relaxed 41 defect structures with PBEsol, and then, with r²SCAN, the best at each charge that the defect held. A relaxation stops, often at its first step in the second functional, once it is predicted to gain under 4 meV more in the first or 8 meV in the second (16 after its first step), and that gain is counted. One that runs out of steps may have up to 50 meV left. The size correction (after Kumagai and Oba) uses a static permittivity of 8.5. Of the structures in PBEsol, 20 began from random distortions, at charges of +1, 0 and −1. Where PBEsol left other forms near the best there, the lowest few were relaxed in r²SCAN too. That stage found no clearly lower state that is counted.", "Only the nearest neighbours are listed, so longer bonds may be left out.", "Every value leaves out spin–orbit coupling, which in r²SCAN narrows the host's gap by 0.02 eV (1%).", "The host was relaxed with its symmetry kept. On a coarser k-mesh that both codes took, VASP's gap with the supercell's PAW files differs from our DFT code's in HSE06 by −0.023 eV (−0.7%), and in DD-RSH-CAM by −0.018 eV (−0.4%).", "DD-RSH-CAM's share of exact exchange comes from the electronic permittivity in r²SCAN, and wasn't made self-consistent. Fitted to the screening in the random-phase approximation on r²SCAN's bands, its inverse range is 1.30 Å⁻¹.", "The search can still miss a lower structure. In 91 settled defects of a random sample, twelve further random starting structures at each charge that they held lowered the least energy at some Fermi level by over 0.1 eV in 11, in r²SCAN's first supercell. The median of those falls was 0.4 eV (17% of the gap), and the largest 1.9 eV. Counting unstable charges too, 27 of 424 states fell by over 0.1 eV. This record's values include no such further random structures.", "To scale any error here, 0.1 eV is 3% of this crystal's gap in HSE06. The tests and other runs of ours that the methods' notes cite mostly used earlier builds of the programs."], "on r²SCAN": ["Aligned by the mean electrostatic potential, HSE06's valence-band top lies 0.45 eV below r²SCAN's, and its conduction-band bottom 0.22 eV above r²SCAN's, whose gap is 2.70 eV with the supercell's settings. Unless it is said below, a deep level stays put while those edges move, so its depth changes by that edge's shift.", "With r²SCAN, VASP also relaxed the states that are stable or nearly so in a larger supercell, of 128 atoms whose images lie 15.2 Å apart, and corrected them likewise. That changed their energies by +0.03 eV at +1, +0.06 eV at 0, +0.07 eV at 0 with the hole trapped and −0.05 eV at −1. The results include those changes, while the structures are the first cell's. Any other charge takes the change of the nearest one that was repeated without a trapped carrier. Counting from the valence-band top, the first cell alone gave (0/−1) at 1.10 eV. A still larger cell might move (0/−1) by up to as much again, either way.", "At the level (0/−1) the hole is localised on and around one Ag (one with 4 S neighbours). Its energy is taken from the orbital that it empties, in the distorted cell with that orbital filled, since r²SCAN would spread it out, and moves with the valence-band top from r²SCAN to HSE06. It isn't known whether the defect can turn positive, since no starting structure put a second hole into the first one's distortion.", "At a charge of −1, it has 4 S at 2.46 to 2.51 Å, where Zn had 4 S at 2.33 Å. At a charge of 0 the defect has the localised hole. 36% of its orbital is on one Ag, with 35% in all on two S nearby. The Ag's 4 bonds to S, of 2.46 to 2.51 Å, change by between −0.06 and +0.01 Å.", "The following capture's numbers are only for information, and aren't settled, since the carrier is loosely trapped, and in an earlier test in GaN such a one's emission came out 0.8 eV too low, or 23% of its gap. At a charge of 0 the defect can capture an electron from the conduction-band bottom, which frees 2.39 eV. The atoms then move, by 1.4 amu^½ Å in mass-weighted distance, and give 0.26 eV to phonons, so the emission peaks at 2.14 eV. That relaxation includes its change of +0.02 eV from the first supercell to the larger one in r²SCAN, since that cell changed the two charges' energies unequally. Of the first supercell's 0.24 eV, 0.12 eV is the correction for the cell's size, mostly for the ions' polarisation beyond it. The motion and its forces are only those within the cell. By the forces that set off that motion, the phonons' mean energy is 31 meV, and so the Huang–Rhys factor is 8.3. That makes the band 0.21 eV wide at half its height in the cold, and 0.29 eV at 300 K. The two states' parabolas cross 4.4 eV up, which is the classical barrier to capture without light. Any error in HSE06's gap passes into these energies.", "Where Ag has a partly filled d or f shell, its levels are less sure, since r²SCAN misplaces such a shell.", "With the Fermi level less than 1.45 eV below the conduction-band bottom its energy is below zero, so it would form until it had pushed the Fermi level back.", "At a charge of +1, where it isn't stable, the last carriers may be the band's own, which only so small a cell holds near the defect. In GaN, two holes that spread as far over their neighbours as this one still came out about 0.2 eV too deep, or 6% of its gap, in the larger supercell. HSE06 often makes so wide a gap too narrow, by a few tenths of an eV or, in the widest, by over 2 eV, so levels may lie further from one edge or both than is given, and one just inside the true gap may be missed. The edges' error also passes into the formation energies of charged states, and of those with a shallow or localised carrier.", "The chemical potentials rest on energies at 0 K in r²SCAN, by our DFT code, of the elements, the host and any competing phases, each relaxed within its symmetry and searched for lower magnetic states in small cells. Those phases were picked from lists of known and predicted crystals by earlier calculations and learned potentials' estimates, so one may have been missed. Unmeasured cells that seem to be only the host with a little of the guest weren't counted.", "The potentials depend on a compound of which our lists have no measured structure. If it isn't really so stable, the defect would usually cost less."], "on HSE06": ["Our DFT code then relaxed the perfect cell and five of the defect's structures in HSE06, on the same lattice. The perfect cell's atoms hardly moved. The valence-band top is the perfect cell's highest level, moved by HSE06's step from its k-point to the true top, and the gap of 3.4 eV is HSE06's by our DFT code.", "The study in r²SCAN doesn't give +1 as a stable charge. In the hybrid, our test of the orbitals doesn't show the last carriers there to be the band's own. They may still lie largely on the host's atoms, so that charge is less sure.", "At each structure's end our DFT code searched for a lower electronic state, with the net spin free. The atoms were held in that search, so it can miss a state that is lower only once they have moved. For the states that count it found none more than 0.03 eV lower.", "With r²SCAN, VASP also relaxed the states that are stable or nearly so in a larger supercell, of 128 atoms whose images lie 15.2 Å apart, and corrected them likewise. That changed their energies by +0.03 eV at +1, +0.07 eV at 0 and −0.05 eV at −1. HSE06 wasn't run in that cell, and its energies at those charges are given the same changes. A still larger cell might move a level by up to as much again, either way. Any other charge takes the change of the nearest one that was repeated without a trapped carrier. Where its own hole is spread and not trapped, that state takes the change of the one without it.", "As the Fermi level rises through the gap, the defect's charge goes from +1 to 0, then −1. (+1/0) lies 0.09 eV above the valence-band top and 3.29 eV below the conduction-band bottom. (0/−1) lies 0.67 eV above the valence-band top and 2.71 eV below the conduction-band bottom.", "Counting from the valence-band top, the study from r²SCAN's energies, in the same gap, has (0/−1) at 0.98 eV. That study's energy at a charge of 0 isn't plain r²SCAN's, whose self-interaction tends to spread a carrier. The trapped hole's energy is taken from its orbital, as calculated in the same structure without that carrier.", "At a charge of −1, it has 4 S at 2.44 to 2.48 Å, where Zn had 4 S at 2.33 Å. At a charge of 0, with one unpaired electron and 67% of the atoms' spin on two S and one Ag, it has 4 S at 2.44 Å, where Zn had 4 S at 2.33 Å. At a charge of +1, with two unpaired electrons and 67% of the atoms' spin on one Ag and four S, it has 4 S at 2.42 to 2.46 Å, where Zn had 4 S at 2.33 Å.", "The defect's own relaxation in HSE06 gained 0.02 eV at +1, 0.02 eV at 0 and 0.00 eV at −1. With self-interaction taken out, the study in r²SCAN traps a hole 0.98 eV from the valence-band top, at a charge of 0. Methods can differ by half an eV or more on such a carrier, even on one structure.", "At a charge of 0 the defect can capture an electron from the conduction-band bottom, which frees 2.71 eV. The atoms then move, by 1.4 amu^½ Å in mass-weighted distance, and give 0.25 eV to phonons, so the emission peaks at 2.45 eV. That relaxation includes its change of +0.02 eV from the first supercell to the larger one in r²SCAN, since that cell changed the two charges' energies unequally. Of the first supercell's 0.23 eV, 0.11 eV is the correction for the cell's size, mostly for the ions' polarisation beyond it. The motion and its forces are only those within the cell. By the forces that set off that motion, the phonons' mean energy is 34 meV, and so the Huang–Rhys factor is 7.4. That makes the band 0.22 eV wide at half its height in the cold, and 0.29 eV at 300 K. The two states' parabolas cross 6.0 eV up, which is the classical barrier to capture without light. Any error in HSE06's gap passes into these energies. Stiff modes rule the phonons' mean energy, so the Huang–Rhys factor is a lower bound. This isn't the light of a transition within Ag's own d or f shells, which wasn't calculated. This hybrid's light, as it's calculated here, wasn't checked against measurement.", "Where Ag has a partly filled d or f shell, its levels are less sure, since its starting structures and spins come from semilocal functionals, and a hybrid too can misplace such a shell.", "No starting structure put a second hole into the first one's distortion, so a state with two may lie lower than any here, which would deepen its level or add one.", "The level (+1/0) lies so near the valence-band top that the charge +1 may not be stable. HSE06 often makes so wide a gap too narrow, by a few tenths of an eV or, in the widest, by over 2 eV, so levels may lie further from one edge or both than is given, and one just inside the true gap may be missed.", "The search can miss holes that are trapped on separate anions, and the hybrid was given a further start for them only where its notes say so, on one choice of atoms. So a state with several holes may lie lower than any here, by some tenths of an eV or more, which would move or add levels on the valence band's side."], "on DD-RSH-CAM": ["Our DFT code then relaxed the perfect cell and five of the defect's structures in DD-RSH-CAM, on the same lattice. The perfect cell's atoms hardly moved. The valence-band top is the perfect cell's highest level, moved by DD-RSH-CAM's step from its k-point to the true top, and the gap of 4.1 eV is DD-RSH-CAM's by our DFT code. DD-RSH-CAM's share of exact exchange falls from 100% at short range to 18% at long range, which is the inverse of the crystal's electronic permittivity, and is half way between at 0.4 Å.", "The study in r²SCAN doesn't give +1 as a stable charge. In the hybrid, our test of the orbitals doesn't show the last carriers there to be the band's own. They may still lie largely on the host's atoms, so that charge is less sure.", "At each structure's end our DFT code searched for a lower electronic state, with the net spin free. The atoms were held in that search, so it can miss a state that is lower only once they have moved. For the states that count it found none more than 0.03 eV lower.", "With r²SCAN, VASP also relaxed the states that are stable or nearly so in a larger supercell, of 128 atoms whose images lie 15.2 Å apart, and corrected them likewise. That changed their energies by +0.03 eV at +1, +0.07 eV at 0 and −0.05 eV at −1. DD-RSH-CAM wasn't run in that cell, and its energies at those charges are given the same changes. A still larger cell might move a level by up to as much again, either way. Any other charge takes the change of the nearest one that was repeated without a trapped carrier. Where its own hole is spread and not trapped, that state takes the change of the one without it.", "As the Fermi level rises through the gap, the defect's charge goes from +1 to 0, then −1. (+1/0) lies 0.39 eV above the valence-band top and 3.71 eV below the conduction-band bottom. (0/−1) lies 0.97 eV above the valence-band top and 3.12 eV below the conduction-band bottom.", "Counting from the valence-band top, the study from r²SCAN's energies, in HSE06's gap of 3.4 eV, has (0/−1) at 0.98 eV. That puts (0/−1) 2.39 eV below HSE06's conduction-band bottom. That study's energy at a charge of 0 isn't plain r²SCAN's, whose self-interaction tends to spread a carrier. The trapped hole's energy is taken from its orbital, as calculated in the same structure without that carrier.", "At a charge of −1, it has 4 S at 2.44 to 2.47 Å, where Zn had 4 S at 2.33 Å. At a charge of 0, with one unpaired electron and 73% of the atoms' spin on two S and one Ag, it has 4 S at 2.44 to 2.46 Å, where Zn had 4 S at 2.33 Å. At a charge of +1, with two unpaired electrons and 67% of the atoms' spin on three S and one Ag, it has 4 S at 2.42 to 2.47 Å, where Zn had 4 S at 2.33 Å.", "The defect's own relaxation in DD-RSH-CAM gained 0.05 eV at +1, 0.03 eV at 0 and 0.01 eV at −1. With self-interaction taken out, the study in r²SCAN traps a hole 0.98 eV from the valence-band top, at a charge of 0. Methods can differ by half an eV or more on such a carrier, even on one structure.", "At a charge of 0 the defect can capture an electron from the conduction-band bottom, which frees 3.12 eV. The atoms then move, by 1.7 amu^½ Å in mass-weighted distance, and give 0.30 eV to phonons, so the emission peaks at 2.82 eV. That relaxation includes its change of +0.02 eV from the first supercell to the larger one in r²SCAN, since that cell changed the two charges' energies unequally. Of the first supercell's 0.28 eV, 0.12 eV is the correction for the cell's size, mostly for the ions' polarisation beyond it. The motion and its forces are only those within the cell. By the forces that set off that motion, the phonons' mean energy is 33 meV, and so the Huang–Rhys factor is 9.0. That makes the band 0.23 eV wide at half its height in the cold, and 0.31 eV at 300 K. The two states' parabolas cross 6.7 eV up, which is the classical barrier to capture without light. Any error in DD-RSH-CAM's gap passes into these energies. Stiff modes rule the phonons' mean energy, so the Huang–Rhys factor is a lower bound. This isn't the light of a transition within Ag's own d or f shells, which wasn't calculated. This hybrid's light, as it's calculated here, wasn't checked against measurement.", "Where Ag has a partly filled d or f shell, its levels are less sure, since its starting structures and spins come from semilocal functionals, and a hybrid too can misplace such a shell.", "No starting structure put a second hole into the first one's distortion, so a state with two may lie lower than any here, which would deepen its level or add one.", "The search can miss holes that are trapped on separate anions, and the hybrid was given a further start for them only where its notes say so, on one choice of atoms. So a state with several holes may lie lower than any here, by some tenths of an eV or more, which would move or add levels on the valence band's side."]}, "run_times": ["HSE06 single point, with a search for lower states, in our DFT code, 2 runs (54 atoms): 101 s each on 8 vCPUs (AMD EPYC, Intel Xeon).", "HSE06 relaxation, with a search for lower states, in our DFT code, 6 runs (54 atoms): 49 to 1,551 s each on 8 vCPUs (AMD EPYC, Intel Xeon).", "HSE06 band edges of the host in our DFT code (2 atoms): 5 s on 16 vCPUs (AMD EPYC).", "DD-RSH-CAM single point, with a search for lower states, in our DFT code, 2 runs (54 atoms): 69 to 145 s each on 8 vCPUs (AMD EPYC).", "DD-RSH-CAM relaxation, with a search for lower states, in our DFT code, 6 runs (54 atoms): 76 to 2,092 s each on 8 vCPUs (AMD EPYC, Intel Xeon).", "DD-RSH-CAM band edges of the host in our DFT code (2 atoms): 6 s on 16 vCPUs (AMD EPYC).", "HSE06 single point of a reference in our DFT code, 2 runs (1 to 2 atoms): 9 to 24 s each on 8 vCPUs (AMD EPYC).", "r²SCAN single point, with a search for lower states, in our DFT code, 3 runs (54 atoms): 28 to 31 s each on 8 vCPUs (AMD EPYC).", "r²SCAN single point of a reference in our DFT code, 2 runs (1 to 2 atoms): 5 to 15 s each on 8 vCPUs (AMD EPYC, Intel Xeon)."]}